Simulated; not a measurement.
{"formula": "Li2BiPuO6", "space_group": "R-3", "property": "altermagnetism and spin splitting", "method": {"name": "r²SCAN+U (U = 1 eV on Pu)", "program": "dft", "known_error": "Its classing of a given order agreed with a second analysis for all 137 antiferromagnets in our tests, so it is as sure as the calculated order and structure."}, "notes": ["The values leave out spin–orbit coupling.", "The remaining notes are on the crystal's structure and ground state.", "The moments on plutonium are the spins alone, without the orbital moment, which opposes the spin and is usually as large or larger. The real moments on plutonium, and their order, may be quite different, or they may vanish.", "With spin–orbit coupling a gap in r²SCAN+U is usually too narrow, so it needn't be nearer the real one than the gap without.", "r²SCAN+U can choose the wrong magnetic order, or give one to a crystal that really has none."], "structure": {"cell": {"a": 5.328, "c": 15.763}, "sites": [["Li", "6c", 0, 0, 0.2008], ["Bi", "3a", 0, 0, 0], ["Pu", "3b", 0, 0, 0.5], ["O", "18f", 0.0134, 0.361, 0.2374]], "relaxed_in": "r²SCAN+U (U = 1 eV on Pu)", "starting_structure": "a calculated one from the Alexandria database"}, "values": {"is_altermagnet": false, "largest_spin_moment_within_a_sphere_μB": 1.32}, "ground_state": {"method": "r²SCAN+U", "program": "dft", "energy_above_hull_meV_per_atom": 85, "magnetic_order": "antiferromagnetic"}, "notes_on_the_results": {"notes": ["In the calculated order, spins are parallel out to 5.33 Å, and opposed in all of the Pu–Pu pairs at 6.09 Å and in all at 8.09 Å. The real crystal's pattern can be another.", "It isn't an altermagnet, since a translation takes one spin's atoms to the other's, which makes the two spins' bands the same at every k-point. None of the orders that were searched is one."]}}